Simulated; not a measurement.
{"formula": "Ac2SeO6", "space_group": "Fm-3m", "property": "refractive index and optical absorption", "method": {"name": "r²SCAN by independent particles, moved to HSE06's gap, without excitons, local fields, phonons or spin–orbit coupling", "program": "dft", "known_error": "In our tests on 54 crystals with direct gaps over 1.2 eV, it missed the refractive index measured below the gap by 3% on average, while Abbe numbers were about a quarter too high, and absorption near the edge was often only half the measured."}, "notes": ["The remaining notes are on the crystal's structure and ground state.", "The gap in r²SCAN is typically 20 to 30% too narrow, by our tests."], "caution": "The crystal's structure or ground state is in some doubt; see the notes after the results.", "values": {"refractive_index_at_long_wavelengths": 1.98, "electronic_permittivity": 3.92, "refractive_index_at_589_nm": 2.01, "abbe_number": 53, "onset_of_direct_absorption_at_1_per_μm_eV": 5.06, "onset_above_band_gap_eV": 0.35, "onset_of_direct_absorption_at_10_per_μm_eV": 6.46, "direct_absorption_at_589_nm_per_μm": 0, "efficiency_of_an_ideal_solar_cell_0.5_μm_thick_by_direct_absorption_percent": 0.0}, "structure": {"cell": {"a": 7.849}, "sites": [["Ac", "8c", 0.25, 0.25, 0.25], ["Se", "4a", 0, 0, 0], ["O", "24e", 0.2291, 0, 0]], "relaxed_in": "r²SCAN", "starting_structure": "a calculated one from the Alexandria database"}, "ground_state": {"method": "r²SCAN", "program": "dft", "energy_above_hull_meV_per_atom": 37, "magnetic_order": "none"}, "notes_on_the_results": {"notes": ["Every transition is moved up by 1.24 eV, which makes the least direct gap 4.71 eV, as in HSE06. That is also its band gap.", "The transition across r²SCAN's least direct gap, at Γ, is forbidden or nearly so: its Kane energy 2|p|²/m is under 0.01 eV. The first transition at that point whose mean Kane energy is 1 eV or more lies 0.35 eV higher.", "Direct absorption that is under 1 per μm, but can still matter in a thick piece, begins at the least direct gap of 4.71 eV.", "Up to 12 eV, the mean ε₂, smoothed by 0.1 eV, has peaks of 0.69 at 6.5 eV, 5.6 at 9.4 eV, 8.9 at 10.5 eV and 7.2 at 11.6 eV.", "The onsets share the error of HSE06's gap. In our tests on crystals other than halides to which it gave 4 to 6 eV, HSE06 missed 14 measured band gaps by 0.4 eV on average, nearly always too narrow, and 28 edges of absorption by as much, either way.", "The remaining notes are on the crystal's structure and ground state.", "The crystal's relaxation began in space group C2/m with 9 atoms in the primitive cell, and ended within 0.03 Å of the higher symmetry of space group Fm-3m.", "The crystal lies 37 meV per atom above another structure of this formula, one built by analogy with a form of La₂SO₆, in space group C2/c."]}, "run_times": {"this_property": ["HSE06 single point (9 atoms, 4×4×4 k-mesh): 19 s on 16 vCPUs (Intel Xeon).", "r²SCAN single point with independent-particle optics, 2 runs (9 atoms, 5×5×5 k-mesh): 14 s (1 k-point for the optics, 39 empty bands) and 83 s (51 empty bands, k·p interpolation between the k-points) on 4 vCPUs (Intel Xeon).", "Together these used 12 vCPU-minutes."]}}